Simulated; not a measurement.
{"formula": "C", "space_group": "Fd-3m", "property": "a dopant's or impurity's charge states, levels and formation energy", "of": {"defect": "interstitial Si"}, "series": ["Guests between the atoms in C (Fd-3m)", "Si between the atoms in different crystals"], "results": {"r²SCAN": {"method": {"name": "r²SCAN supercell at one k-point, searched from several starting structures in PBEsol, with more supplied afterwards, corrected for its size, and set against HSE06's band edges, with the energies of the states that are stable or nearly so from a larger supercell of 280 atoms", "program": "VASP 6.6.1 for the supercells and the alignment of the band edges, and our DFT code for the host's permittivities, gap in HSE06 and competing phases, with our own scripts for the search, the relaxations and the size correction", "known_error": "As it's run here, against 10 measured levels of interstitials (all in Si or Ge), this method was 0.08 eV off on average, or 7% of the gap (18% at worst), where guessing mid-gap is 27% off. Any that it didn't find in the gap (2) count as at its edge. That passed our mark. The tests of the method as it's run here weren't blind: the calculation, and our rules for which values count, were refined after results on those cases had been seen, though nothing was fitted to them. Formation energies were checked only for 8 interstitial 3d metals in Si, and were 0.43 eV (16%) from measured ones on average, and mostly too low.", "formation_energies": "They are VASP's, all lowered by 0.01 eV, which is our DFT code's difference from it on single points at a charge of 0, each with its own elements. That is because VASP's PAW files here are lighter."}, "values": {"host_band_gap_in_HSE06_eV": 5.3, "stable_charges": [1, 0, -1, -2], "transition_levels": [{"charges": "+1/0", "above_valence_band_eV": 1.03, "below_conduction_band_eV": 4.26}, {"charges": "0/-1", "above_valence_band_eV": 2.67, "below_conduction_band_eV": 2.62}, {"charges": "-1/-2", "above_valence_band_eV": 4.39, "below_conduction_band_eV": 0.9}], "formation_energy_with_fermi_level_at_valence_band_top_eV": {"+2": 14.43, "+1": 14.19, "0": 15.22, "-1": 17.9, "-2": 22.29}, "formation_energy_with_fermi_level_in_mid_gap_eV": 15.22, "growth_for_these_energies": {"favours_the_defect": "most", "chemical_potentials_from_elements_at_0_K_eV": {"Si": -0.7}, "in_equilibrium_with": ["solid SiC from the Materials Project"]}, "unpaired_electrons": {"+1": 1, "0": 2, "-1": 1, "-2": 0}, "capture_of_a_carrier": {"charge_before": -1, "captures": "hole", "zero_phonon_line_eV": 2.67, "relaxation_energy_eV": 0.65, "mean_phonon_energy_meV": 76, "huang_rhys_factor": 8.5, "classical_barrier_to_nonradiative_capture_eV": 1.58, "emission_peak_if_radiative_eV": 2.03, "emission_width_at_300_K_eV": 0.55}}, "bader_charges": {"method": "Bader's partition of r²SCAN's density in our DFT code, on VASP's structures and spins, in units of e. They are usually much smaller than formal charges.", "by_the_cell's_charge": {"+1": {"guest": 3.03, "nearest_neighbours": [{"element": "C", "count": 4, "mean_charge": -0.72, "in_the_perfect_crystal": 0.0}]}, "0": {"guest": 3.02, "nearest_neighbours": [{"element": "C", "count": 4, "mean_charge": -0.73, "in_the_perfect_crystal": 0.0}]}, "−1": {"guest": 3.07, "nearest_neighbours": [{"element": "C", "count": 5, "mean_charge": -0.61, "in_the_perfect_crystal": 0.0}]}, "−2": {"guest": 3.03, "nearest_neighbours": [{"element": "C", "count": 6, "mean_charge": -0.51, "in_the_perfect_crystal": 0.0}]}}}, "second_code": {"method": "Our DFT code repeated the stable states in r²SCAN as single points on VASP's structures and spins, with its own PAW files and its own energies of the elements. It then searched each for a lower electronic state, with the spin free and the atoms held. The structures, the band edges, any change in a larger supercell and any hydrogen-like estimate are taken from the first calculation, so those aren't checked.", "levels_above_valence_band": {"(+1/0)": {"VASP_eV": 1.03, "dft_eV": 1.07, "difference_as_percent_of_the_gap": 0.7}, "(0/−1)": {"VASP_eV": 2.67, "dft_eV": 2.66, "difference_as_percent_of_the_gap": -0.4}, "(−1/−2)": {"VASP_eV": 4.39, "dft_eV": 4.32, "difference_as_percent_of_the_gap": -1.3}}, "formation_energy_from_the_elements_in_mid_gap": {"VASP_eV": 14.52, "dft_eV": 14.52, "difference_as_percent": 0.0}, "search_by_charge": {"+1": "It found no state more than 0.05 eV lower.", "0": "It found no state more than 0.05 eV lower.", "−1": "It found no state more than 0.05 eV lower.", "−2": "It found no state more than 0.05 eV lower."}}, "g0w0": {"method": "Our DFT code ran G₀W₀ from r²SCAN, without spin–orbit coupling, on the host's own cell, with a k-mesh of 6×6×6, and on the defect's closed shells, with the supercell's 128 sites and one k-point. A closed shell's quasiparticle gives the level with the atoms held, and our own code corrects that for the cell's size, taking its charge as a point. VASP's energy of the relaxation that follows is added where an electron leaves, and subtracted where one arrives. A level that takes several electrons at once is the mean of its steps. These levels weren't converged in the cell's size or checked against measurements, and a d or f level can depend strongly on the functional from which G₀W₀ starts.", "host's_gap_eV": 5.78, "levels": {"(−1/−2)": {"r²SCAN's_level_as_percent_of_HSE06's_gap": 83, "G₀W₀'s_level_above_its_valence_band_eV": 4.56, "as_percent_of_its_gap": 79, "steps": [{"from_charge": -2, "to_charge": -1, "G₀W₀'s_level_with_the_atoms_held_eV": 3.05, "r²SCAN's_relaxation_energy_eV": 1.9, "change_in_a_larger_supercell_eV": -0.4}]}}}}, "HSE06": {"method": {"name": "HSE06 supercell at one k-point, with the atoms relaxed from where r²SCAN left them after a search in PBEsol, and from the structures that were supplied afterwards, and corrected for its size, with r²SCAN's changes of energy in a larger supercell of 280 atoms", "program": "Our DFT code, after the semilocal runs in VASP 6.6.1, with our own scripts for the search, the relaxations and the size correction", "known_error": "As it's run here, against 9 measured levels of interstitials (all in Si or Ge), this method was 0.13 eV off on average, or 12% of the gap (28% at worst), where guessing mid-gap is 26% off. Any that it didn't find in the gap (2) count as at its edge. That missed our pass mark, since it lacked over a fifth of the levels. It gave no value for 1 more. The tests of the method as it's run here weren't blind: the calculation, and our rules for which values count, were refined after results on those cases had been seen, though nothing was fitted to them."}, "values": {"host_band_gap_eV": 5.3, "stable_charges": [1, 0, -1, -2], "transition_levels": [{"charges": "+1/0", "above_valence_band_eV": 0.99, "below_conduction_band_eV": 4.31}, {"charges": "0/-1", "above_valence_band_eV": 2.5, "below_conduction_band_eV": 2.8}, {"charges": "-1/-2", "above_valence_band_eV": 4.2, "below_conduction_band_eV": 1.1}], "capture_of_a_carrier": {"charge_before": 0, "captures": "electron", "zero_phonon_line_eV": 2.8, "relaxation_energy_eV": 0.8, "mean_phonon_energy_meV": 67, "huang_rhys_factor": 11.9, "classical_barrier_to_nonradiative_capture_eV": 1.27, "emission_peak_if_radiative_eV": 2.01, "emission_width_at_300_K_eV": 0.59}}}, "DD-RSH-CAM": {"method": {"name": "DD-RSH-CAM supercell at one k-point, with the atoms relaxed from where r²SCAN left them after a search in PBEsol, and from the structures that were supplied afterwards, and corrected for its size, with r²SCAN's changes of energy in a larger supercell of 280 atoms", "program": "Our DFT code, after the semilocal runs in VASP 6.6.1, with our own scripts for the search, the relaxations and the size correction", "known_error": "As it's run here, against 9 measured levels of interstitials (all in Si or Ge), this method was 0.23 eV off on average, or 20% of the gap (54% at worst), and mostly too high, where guessing mid-gap is 26% off. Any that it didn't find in the gap (2) count as at its edge. That missed our pass mark, since it lacked over a fifth of the levels. It gave no value for 1 more. The tests of the method as it's run here weren't blind: the calculation, and our rules for which values count, were refined after results on those cases had been seen, though nothing was fitted to them."}, "values": {"host_band_gap_eV": 5.56, "stable_charges": [1, 0, -1, -2], "transition_levels": [{"charges": "+1/0", "above_valence_band_eV": 1.19, "below_conduction_band_eV": 4.37}, {"charges": "0/-1", "above_valence_band_eV": 2.67, "below_conduction_band_eV": 2.89}, {"charges": "-1/-2", "above_valence_band_eV": 4.36, "below_conduction_band_eV": 1.2}], "capture_of_a_carrier": {"charge_before": 0, "captures": "electron", "zero_phonon_line_eV": 2.89, "relaxation_energy_eV": 0.79, "mean_phonon_energy_meV": 67, "huang_rhys_factor": 11.8, "classical_barrier_to_nonradiative_capture_eV": 1.38, "emission_peak_if_radiative_eV": 2.09, "emission_width_at_300_K_eV": 0.59}}}}, "agreement": "The functionals r²SCAN, HSE06 and DD-RSH-CAM agree that this defect can turn positive (a donor level) or negative (an acceptor level), and that it is stable at a charge of +1, 0, −1 and −2. A level counts here however deep it is, and needn't dope the crystal. Of the levels that can be compared, (−1/−2) differs most: r²SCAN, HSE06 and DD-RSH-CAM put it 83%, 79% and 78% of the way up their gaps, and differ by 5% of the gap. These results aren't independent: they share the structures that were supplied, the hybrids otherwise start from r²SCAN's structures and spins, or from each other's, and try no other charge, and r²SCAN takes HSE06's band edges.", "formation_energy_from_the_elements_in_mid_gap": {"about": "The guest comes from its element at 0 K, and any atom that it replaces returns to its own, so no compound limits their chemical potentials. The Fermi level is in the middle of HSE06's gap, and each method has its own lowest charge there. The elements have r²SCAN's structures and magnetic orders in each method, but for weak moments and moves worth under 0.05 eV, and any change that r²SCAN found in a larger supercell is added in each. Unless it's noted otherwise, the r²SCAN and rev-vdW-DF2 values are VASP's, shifted by our DFT code's difference from it on single points in r²SCAN. The HSE06 value comes from the same code and supercells as its levels, with no dispersion forces. The rev-vdW-DF2 value comes from single points in VASP on r²SCAN's structures and spins, at each charge within 0.5 eV of the lowest in r²SCAN. HSE06's and rev-vdW-DF2's formation energies haven't been checked against measurements. The charge in mid-gap is 0 in r²SCAN, −1 in HSE06, −1 in rev-vdW-DF2.", "r²SCAN": {"program": "VASP, shifted towards our DFT code", "charge": 0, "energy_eV": 14.52}, "HSE06": {"program": "our DFT code", "charge": -1, "energy_eV": 14.23, "by_charge_with_fermi_level_at_valence_band_top_eV": {"+1": 13.4, "0": 14.39, "−1": 16.88, "−2": 21.08}}, "rev-vdW-DF2": {"program": "VASP, shifted towards our DFT code", "charge": -1, "energy_eV": 14.44}, "agreement": {"on_the_sign": "they agree", "spread_eV": 0.29, "spread_as_percent_of_the_mean_size": 2}}, "explaining_quantities": {"about": "These are for the first supercell, and the charges that came out stable, except those whose energy is only an estimate. Each functional relaxes from the last one's structure, and stops once it's predicted to gain under 8 meV more (16 in r²SCAN, after its first step), so distances may be a few hundredths of an Å off its own minimum, or still the last one's. One k-point can split bonds that should be equal, by as much as 6% for a soft centre in a narrow gap, and so a splitting of that size doesn't show a real distortion. A guest's move off its site may be false too. Orbitals are Kohn–Sham ones at the supercell's one k-point, which misses the band edges, and count from that functional's own valence-band top with no correction for the cell's charge, so they aren't transition levels. The nearest atoms needn't all be bonded.", "host_band_edges_on_r²SCAN's_structure_with_the_mean_potentials_aligned": {"r²SCAN": {"valence_band_top_eV": 0.0, "conduction_band_bottom_eV": 4.33}, "HSE06": {"valence_band_top_eV": -0.6, "conduction_band_bottom_eV": 4.7}}, "host_static_permittivity_in_r²SCAN_principal_values": [5.8, 5.8, 5.8], "r²SCAN": {"moments_and_shares": "within VASP's atomic spheres", "by_charge": {"+1": {"nearest_atoms_Å": {"C": [1.73, 1.73, 1.75, 1.77]}, "largest_move_of_a_host_atom_Å": 1.84, "the_cell's_moment_μB": 1, "moment_on_the_guest_μB": -0.01, "highest_filled_orbital": {"eV": 0.02, "percent_on_the_guest": 1}, "lowest_empty_orbital": {"eV": 1.0, "percent_on_the_guest": 0}}, "0": {"nearest_atoms_Å": {"C": [1.73, 1.73, 1.76, 1.76]}, "largest_move_of_a_host_atom_Å": 1.84, "the_cell's_moment_μB": 2, "moment_on_the_guest_μB": 0.0, "highest_filled_orbital": {"eV": 1.07, "percent_on_the_guest": 0}, "lowest_empty_orbital": {"eV": 2.65, "percent_on_the_guest": 2}}, "-1": {"no_atom_moved_in_this_functional": true, "nearest_atoms_Å": {"C": [1.74, 1.74, 1.74, 1.86, 1.95]}, "largest_move_of_a_host_atom_Å": 2.25, "the_cell's_moment_μB": 1, "moment_on_the_guest_μB": 0.0, "highest_filled_orbital": {"eV": 1.65, "percent_on_the_guest": 0}, "lowest_empty_orbital": {"eV": 4.04, "percent_on_the_guest": 0}}, "-2": {"nearest_atoms_Å": {"C": [1.84, 1.84, 1.87, 1.87, 1.87, 2.18]}, "largest_move_of_a_host_atom_Å": 2.16, "the_cell's_moment_μB": 0, "highest_filled_orbital": {"eV": 1.55, "percent_on_the_guest": 2}, "lowest_empty_orbital": {"eV": 5.07, "percent_on_the_guest": 0}}}}, "HSE06": {"moments_and_shares": "Hirshfeld's and Voronoi's, in our DFT code", "by_charge": {"+1": {"nearest_atoms_Å": {"C": [1.74, 1.74, 1.76, 1.78]}, "largest_move_of_a_host_atom_Å": 1.85, "the_cell's_moment_μB": 1, "moment_on_the_guest_μB": 0.06, "highest_filled_orbital": {"eV": 0.07, "percent_on_the_guest": 4}, "lowest_empty_orbital": {"eV": 1.82, "percent_on_the_guest": 0}}, "0": {"nearest_atoms_Å": {"C": [1.74, 1.74, 1.76, 1.76]}, "largest_move_of_a_host_atom_Å": 1.85, "the_cell's_moment_μB": 2, "moment_on_the_guest_μB": 0.07, "highest_filled_orbital": {"eV": 1.15, "percent_on_the_guest": 0}, "lowest_empty_orbital": {"eV": 3.33, "percent_on_the_guest": 6}}, "-1": {"nearest_atoms_Å": {"C": [1.75, 1.75, 1.75, 1.87, 1.95]}, "largest_move_of_a_host_atom_Å": 2.25, "the_cell's_moment_μB": 1, "moment_on_the_guest_μB": 0.01, "highest_filled_orbital": {"eV": 1.76, "percent_on_the_guest": 0}, "lowest_empty_orbital": {"eV": 4.82, "percent_on_the_guest": 0}}, "-2": {"nearest_atoms_Å": {"C": [1.85, 1.85, 1.87, 1.87, 1.88, 2.19]}, "largest_move_of_a_host_atom_Å": 2.17, "the_cell's_moment_μB": 0, "highest_filled_orbital": {"eV": 1.62, "percent_on_the_guest": 5}, "lowest_empty_orbital": {"eV": 6.04, "percent_on_the_guest": 0}}}}, "DD-RSH-CAM": {"moments_and_shares": "Hirshfeld's and Voronoi's, in our DFT code", "by_charge": {"+1": {"nearest_atoms_Å": {"C": [1.74, 1.74, 1.76, 1.78]}, "largest_move_of_a_host_atom_Å": 1.85, "the_cell's_moment_μB": 1, "moment_on_the_guest_μB": 0.06, "highest_filled_orbital": {"eV": 0.03, "percent_on_the_guest": 4}, "lowest_empty_orbital": {"eV": 2.22, "percent_on_the_guest": 0}}, "0": {"nearest_atoms_Å": {"C": [1.74, 1.74, 1.76, 1.76]}, "largest_move_of_a_host_atom_Å": 1.85, "the_cell's_moment_μB": 2, "moment_on_the_guest_μB": 0.07, "highest_filled_orbital": {"eV": 1.11, "percent_on_the_guest": 0}, "lowest_empty_orbital": {"eV": 3.69, "percent_on_the_guest": 6}}, "-1": {"nearest_atoms_Å": {"C": [1.75, 1.75, 1.75, 1.87, 1.95]}, "largest_move_of_a_host_atom_Å": 2.25, "the_cell's_moment_μB": 1, "moment_on_the_guest_μB": 0.01, "highest_filled_orbital": {"eV": 1.71, "percent_on_the_guest": 0}, "lowest_empty_orbital": {"eV": 5.19, "percent_on_the_guest": 0}}, "-2": {"nearest_atoms_Å": {"C": [1.84, 1.84, 1.87, 1.87, 1.87, 2.19]}, "largest_move_of_a_host_atom_Å": 2.16, "the_cell's_moment_μB": 0, "highest_filled_orbital": {"eV": 1.62, "percent_on_the_guest": 5}, "lowest_empty_orbital": {"eV": 6.32, "percent_on_the_guest": 0}}}}}, "structure": {"host": {"relaxed_in": "r²SCAN", "relaxed_by": "our DFT code", "origin_choice": 2, "cell": {"a": 3.56}, "sites": [["C", "8a", 0.125, 0.125, 0.125]], "starting_structure": "a measured one from the Crystallography Open Database"}, "defect_in_r²SCAN": {"supercell_vectors_Å": [[7.119, -7.119, 0.0], [7.119, 0.0, 7.119], [0.0, -7.119, 7.119]], "the_16_nearest_atoms_from_the_guest_by_charge_Å": {"+1": [["C", -1.0, 0.94, -1.05], ["C", -1.0, -1.05, 0.93], ["C", 0.97, -1.03, -1.03], ["C", 1.25, 0.87, 0.89], ["C", -0.61, 1.59, 1.57], ["C", -0.01, -1.88, 1.74], ["C", -0.01, 1.74, -1.88], ["C", -1.9, -0.15, 1.75], ["C", -1.79, -0.06, -1.87], ["C", 0.66, 1.77, 1.78], ["C", -1.79, -1.87, -0.06], ["C", -1.91, 1.75, -0.15], ["C", 1.92, 1.75, -0.11], ["C", 1.81, -0.08, -1.87], ["C", 1.81, -1.87, -0.08], ["C", 1.93, -0.11, 1.75]], "0": [["C", 1.01, -1.06, 0.93], ["C", 1.01, 0.93, -1.06], ["C", -1.26, 0.87, 0.87], ["C", -0.96, -1.04, -1.04], ["C", 0.62, 1.59, 1.59], ["C", 0.02, -1.88, 1.73], ["C", 0.02, 1.73, -1.88], ["C", -0.66, 1.75, 1.75], ["C", -1.92, -0.12, 1.73], ["C", -1.92, 1.73, -0.12], ["C", 1.92, -0.16, 1.74], ["C", 1.92, 1.74, -0.16], ["C", 1.8, -1.88, -0.07], ["C", -1.8, -1.88, -0.09], ["C", 1.8, -0.07, -1.88], ["C", -1.8, -0.09, -1.88]], "-1": [["C", 0.98, 0.8, -1.2], ["C", 0.98, -1.2, 0.8], ["C", -1.4, 0.74, 0.74], ["C", -0.97, -1.12, -1.12], ["C", 0.55, 1.33, 1.33], ["C", -0.71, 1.6, 1.6], ["C", 1.89, -0.3, 1.63], ["C", 1.89, 1.63, -0.29], ["C", -0.02, 1.6, -2.0], ["C", -0.02, -2.0, 1.6], ["C", -2.0, 1.6, -0.24], ["C", -2.0, -0.24, 1.6], ["C", 1.76, -2.0, -0.2], ["C", 1.76, -0.2, -2.0], ["C", -1.83, -0.21, -1.99], ["C", -1.83, -1.99, -0.21]], "-2": [["C", 1.21, -0.73, -1.18], ["C", 1.21, 1.18, 0.72], ["C", -0.7, 1.23, -1.23], ["C", -1.24, -1.26, -0.6], ["C", -1.24, 0.6, 1.27], ["C", 0.37, -1.52, 1.52], ["C", -1.83, -0.57, 1.48], ["C", -1.83, -1.48, 0.57], ["C", 2.07, 0.26, 1.56], ["C", 2.07, -1.56, -0.26], ["C", 0.32, 2.09, 1.56], ["C", 0.32, -1.56, -2.09], ["C", -1.54, 0.33, -2.12], ["C", -1.54, 2.12, -0.33], ["C", -2.38, -0.57, -1.27], ["C", -2.38, 1.27, 0.57]]}}}, "notes": {"on all the methods": ["Charges from +4 to −2 were calculated, in a supercell of 128 atoms whose images lie 10.1 Å apart. There, at one mean-value k-point, away from Γ, VASP relaxed 193 defect structures with PBEsol, and then, with r²SCAN, the best at each charge that the defect held. A relaxation stops, often at its first step in the second functional, once it is predicted to gain under 4 meV more in the first or 8 meV in the second (16 after its first step), and that gain is counted. One that runs out of steps may have up to 50 meV left. The size correction (after Kumagai and Oba) uses a static permittivity of 5.8. Of the structures in PBEsol, 144 began from random places, at charges of +3, +2, +1, 0, −1 and −2. An earlier best structure at each such charge was also relaxed further in PBEsol, towards a tolerance of 0.2 meV. Where PBEsol left other forms near the best there, the lowest few were relaxed in r²SCAN too. Last, five in PBEsol began from the best structure of a nearby charge. That stage, with its finds carried to nearby charges, lowered the first supercell's own state by 1.41 eV at +2, 1.41 eV at +1, 1.24 eV at 0, 2.25 eV at −1 and 1.80 eV at −2. After all that, five more structures were supplied, since other runs of ours suggested a lower state or a further stable charge. At 0 and −1 there were two that we had reached by relaxations, at this charge or others, from a structure that a separate search of ours by DFT had found for the same defect in another supercell. At +2, +1 and −2 there were three that we had reached by relaxations, at this charge or others, from a structure that our searches by DFT had found for another guest in this crystal. Each was relaxed in r²SCAN in the first supercell and, if it was sound there, in the larger one, which decides. That lowered r²SCAN's own state by 1.07 eV at +2, 1.29 eV at +1, 1.64 eV at 0, 1.94 eV at −1 and 2.83 eV at −2. Each form that we had reached so was also tried in PBEsol at any nearby charge where it seemed promising, and only the best were supplied.", "But for what was supplied, only its likeliest places and some random ones were calculated, so a lower one may have been missed.", "A guest that takes a host atom's site, and leaves that atom between the others, can count as this defect too, but the search often misses such forms. The values aren't compared with those of the two as separate defects, which may cost less.", "At a charge of +1, 0, −1 and −2 it has in effect taken one C's site in the first supercell, so the atom without a site is the host's.", "At a charge of 0, −1 and −2 the larger supercell changed the energy by far more than is usual, so the two cells may have relaxed to different structures, and the energies and levels there are less sure.", "Only the nearest neighbours are listed, so longer bonds may be left out.", "Every value leaves out spin–orbit coupling, which in r²SCAN hardly changes the host's gap.", "The host was relaxed with its symmetry kept. On a coarser k-mesh that both codes took, VASP's gap with the supercell's PAW files differs from our DFT code's in HSE06 by −0.018 eV (−0.3%), and in DD-RSH-CAM by −0.009 eV (−0.2%).", "DD-RSH-CAM's share of exact exchange comes from the electronic permittivity in r²SCAN, and wasn't made self-consistent. Fitted to the screening in the random-phase approximation on r²SCAN's bands, its inverse range is 1.68 Å⁻¹.", "The search can still miss a lower structure. In 91 settled defects of a random sample, twelve further random starting structures at each charge that they held lowered the least energy at some Fermi level by over 0.1 eV in 11, in r²SCAN's first supercell. The median of those falls was 0.4 eV (17% of the gap), and the largest 1.9 eV. Counting unstable charges too, 27 of 424 states fell by over 0.1 eV. This record's search had one more round than was tested there, and how often that still misses a structure wasn't measured.", "To scale any error here, 0.1 eV is 1.9% of this crystal's gap in HSE06. The tests and other runs of ours that the methods' notes cite mostly used earlier builds of the programs."], "on r²SCAN": ["Aligned by the mean electrostatic potential, HSE06's valence-band top lies 0.60 eV below r²SCAN's, and its conduction-band bottom 0.38 eV above r²SCAN's, whose gap is 4.33 eV with the supercell's settings. Unless it is said below, a deep level stays put while those edges move, so its depth changes by that edge's shift.", "With r²SCAN, VASP also relaxed the states that are stable or nearly so in a larger supercell, of 280 atoms whose images lie 12.8 Å apart, and corrected them likewise. That changed their energies by −0.31 eV at +2, −0.37 eV at +1, −0.50 eV at 0, −0.59 eV at −1 and −0.99 eV at −2. The results include those changes, while the structures and the relaxation that follows a capture are the first cell's. Any other charge takes the change of the nearest one that was repeated. Counting from the valence-band top, the first cell alone gave (+1/0) at 1.16 eV; (0/−1) at 2.77 eV; (−1/−2) at 4.79 eV. A still larger cell might move (+1/0), (−1/−2) and the formation energy by up to as much again, either way.", "At a charge of +1, with one unpaired electron and 56% of the atoms' spin on one C, it has 4 C at 1.73 to 1.77 Å, and one C atom has moved 1.8 Å away from it. At a charge of 0, with two unpaired electrons and 67% of the atoms' spin on two C, it has 4 C at 1.73 to 1.76 Å, and one C atom has moved 1.8 Å away from it. At a charge of −1, with one unpaired electron and 60% of the atoms' spin on one C, it has 5 C at 1.74 to 1.95 Å, and one C atom has moved 2.2 Å away from it. At a charge of −2, it has 6 C at 1.84 to 2.18 Å, and one C atom has moved 2.2 Å away from it.", "From its element at 0 K, whatever else that would form, it costs 0.70 eV less.", "At a charge of −1 the defect can capture a hole from the valence-band top, which frees 2.67 eV. The atoms then move, by 1.3 amu^½ Å in mass-weighted distance, and give 0.65 eV to phonons, so the emission peaks at 2.03 eV. By the forces that set off that motion, the phonons' mean energy is 76 meV, and so the Huang–Rhys factor is 8.5. That makes the band 0.52 eV wide at half its height in the cold, and 0.55 eV at 300 K. The two states' parabolas cross 1.6 eV up, which is the classical barrier to capture without light. Any error in HSE06's gap passes into these energies. Stiff modes rule the phonons' mean energy, so the Huang–Rhys factor is a lower bound. In our tests of an earlier version of this method in GaN, emission peaks were 0.15 to 0.9 eV too low, or 4 to 26% of its gap.", "With the Fermi level at the valence-band top, the formation energy is 18.19 eV at a charge of +4 and 17.18 eV at +3. By these runs those charges are never stable, and in a larger cell the defect may not keep them.", "The size correction reaches 1.7 eV in the first supercell, so the energy at a charge of +2 is less sure. HSE06 often makes so wide a gap too narrow, by a few tenths of an eV or, in the widest, by over 2 eV, so levels may lie further from one edge or both than is given, and one just inside the true gap may be missed. The edges' error also passes into the formation energies of charged states, and of those with a shallow or localised carrier.", "The chemical potentials rest on energies at 0 K in r²SCAN, by our DFT code, of the elements, the host and any competing phases, each relaxed within its symmetry and searched for lower magnetic states in small cells. Those phases were picked from lists of known and predicted crystals by earlier calculations and learned potentials' estimates, so one may have been missed. Unmeasured cells that seem to be only the host with a little of the guest weren't counted."], "on HSE06": ["Our DFT code then relaxed the perfect cell and 13 of the defect's structures in HSE06, on the same lattice. The perfect cell's atoms hardly moved. The valence-band top is the perfect cell's highest level, moved by HSE06's step from its k-point to the true top, and the gap of 5.3 eV is HSE06's by our DFT code.", "At each structure's end our DFT code searched for a lower electronic state, with the net spin free. The atoms were held in that search, so it can miss a state that is lower only once they have moved. For the states that count it found none more than 0.03 eV lower.", "Last, this hybrid relaxed the defect straight from each supplied structure. At +2, +1, 0, −1 and −2 that gave the state that counts, whose gain on relaxing is from there.", "With r²SCAN, VASP also relaxed the states that are stable or nearly so in a larger supercell, of 280 atoms whose images lie 12.8 Å apart, and corrected them likewise. That changed their energies by −0.31 eV at +2, −0.37 eV at +1, −0.50 eV at 0, −0.59 eV at −1 and −0.99 eV at −2. HSE06 wasn't run in that cell, and its energies at those charges are given the same changes. A still larger cell might move a level by up to as much again, either way. Any other charge takes the change of the nearest one that was repeated.", "As the Fermi level rises through the gap, the defect's charge goes from +1 to 0, then −1, then −2. (+1/0) lies 0.99 eV above the valence-band top and 4.31 eV below the conduction-band bottom. (0/−1) lies 2.50 eV above the valence-band top and 2.80 eV below the conduction-band bottom. (−1/−2) lies 4.20 eV above the valence-band top and 1.10 eV below the conduction-band bottom.", "Counting from the valence-band top, the study from r²SCAN's energies, in the same gap, has (+1/0) at 1.04 eV; (0/−1) at 2.67 eV; (−1/−2) at 4.39 eV.", "At a charge of +1, with one unpaired electron and 42% of the atoms' spin on one C, it has 4 C at 1.74 to 1.78 Å, and one C atom has moved 1.8 Å away from it. At a charge of 0, with two unpaired electrons and 50% of the atoms' spin on two C, it has 4 C at 1.74 to 1.76 Å, and one C atom has moved 1.8 Å away from it. At a charge of −1, with one unpaired electron and 47% of the atoms' spin on one C, it has 5 C at 1.75 to 1.95 Å, and one C atom has moved 2.3 Å away from it. At a charge of −2, it has 6 C at 1.85 to 2.19 Å, and one C atom has moved 2.2 Å away from it.", "The defect's own relaxation in HSE06 gained 0.01 eV at +4, 0.02 eV at +3, 0.01 eV at +2, 0.01 eV at +1, 0.01 eV at 0, 0.01 eV at −1 and 0.01 eV at −2.", "At a charge of 0 the defect can capture an electron from the conduction-band bottom, which frees 2.80 eV. The atoms then move, by 1.3 amu^½ Å in mass-weighted distance, and give 0.80 eV to phonons, so the emission peaks at 2.01 eV. By the forces that set off that motion, the phonons' mean energy is 67 meV, and so the Huang–Rhys factor is 12. That makes the band 0.54 eV wide at half its height in the cold, and 0.59 eV at 300 K. The two states' parabolas cross 1.3 eV up, which is the classical barrier to capture without light. Any error in HSE06's gap passes into these energies. Stiff modes rule the phonons' mean energy, so the Huang–Rhys factor is a lower bound. This hybrid's light, as it's calculated here, wasn't checked against measurement.", "HSE06 often makes so wide a gap too narrow, by a few tenths of an eV or, in the widest, by over 2 eV, so levels may lie further from one edge or both than is given, and one just inside the true gap may be missed."], "on DD-RSH-CAM": ["Our DFT code then relaxed the perfect cell and 13 of the defect's structures in DD-RSH-CAM, on the same lattice. The perfect cell's atoms hardly moved. The valence-band top is the perfect cell's highest level, moved by DD-RSH-CAM's step from its k-point to the true top, and the gap of 5.6 eV is DD-RSH-CAM's by our DFT code. DD-RSH-CAM's share of exact exchange falls from 100% at short range to 17% at long range, which is the inverse of the crystal's electronic permittivity, and is half way between at 0.3 Å.", "At each structure's end our DFT code searched for a lower electronic state, with the net spin free. The atoms were held in that search, so it can miss a state that is lower only once they have moved. For the states that count it found none more than 0.03 eV lower.", "Last, this hybrid relaxed the defect straight from each supplied structure. At +2, +1, 0, −1 and −2 that gave the state that counts, whose gain on relaxing is from there.", "With r²SCAN, VASP also relaxed the states that are stable or nearly so in a larger supercell, of 280 atoms whose images lie 12.8 Å apart, and corrected them likewise. That changed their energies by −0.31 eV at +2, −0.37 eV at +1, −0.50 eV at 0, −0.59 eV at −1 and −0.99 eV at −2. DD-RSH-CAM wasn't run in that cell, and its energies at those charges are given the same changes. A still larger cell might move a level by up to as much again, either way. Any other charge takes the change of the nearest one that was repeated.", "As the Fermi level rises through the gap, the defect's charge goes from +1 to 0, then −1, then −2. (+1/0) lies 1.19 eV above the valence-band top and 4.37 eV below the conduction-band bottom. (0/−1) lies 2.67 eV above the valence-band top and 2.89 eV below the conduction-band bottom. (−1/−2) lies 4.36 eV above the valence-band top and 1.20 eV below the conduction-band bottom.", "Counting from the valence-band top, the study from r²SCAN's energies, in HSE06's gap of 5.3 eV, has (+1/0) at 1.04 eV; (0/−1) at 2.67 eV; (−1/−2) at 4.39 eV. That puts (+1/0) 4.26 eV, (0/−1) 2.62 eV and (−1/−2) 0.90 eV below HSE06's conduction-band bottom.", "At a charge of +1, with one unpaired electron and 42% of the atoms' spin on one C, it has 4 C at 1.74 to 1.78 Å, and one C atom has moved 1.8 Å away from it. At a charge of 0, with two unpaired electrons and 50% of the atoms' spin on two C, it has 4 C at 1.74 to 1.76 Å, and one C atom has moved 1.8 Å away from it. At a charge of −1, with one unpaired electron and 47% of the atoms' spin on one C, it has 5 C at 1.75 to 1.95 Å, and one C atom has moved 2.3 Å away from it. At a charge of −2, it has 6 C at 1.84 to 2.19 Å, and one C atom has moved 2.2 Å away from it.", "The defect's own relaxation in DD-RSH-CAM gained 0.01 eV at +4, 0.01 eV at +3, 0.01 eV at +2, 0.01 eV at +1, 0.01 eV at 0, 0.00 eV at −1 and 0.01 eV at −2.", "At a charge of 0 the defect can capture an electron from the conduction-band bottom, which frees 2.89 eV. The atoms then move, by 1.3 amu^½ Å in mass-weighted distance, and give 0.79 eV to phonons, so the emission peaks at 2.09 eV. By the forces that set off that motion, the phonons' mean energy is 67 meV, and so the Huang–Rhys factor is 12. That makes the band 0.54 eV wide at half its height in the cold, and 0.59 eV at 300 K. The two states' parabolas cross 1.4 eV up, which is the classical barrier to capture without light. Any error in DD-RSH-CAM's gap passes into these energies. Stiff modes rule the phonons' mean energy, so the Huang–Rhys factor is a lower bound. This hybrid's light, as it's calculated here, wasn't checked against measurement."]}, "run_times": ["HSE06 single point, with a search for lower states, in our DFT code (128 atoms): 159 s on 8 vCPUs (AMD EPYC).", "HSE06 relaxation, with a search for lower states, in our DFT code (128 atoms): 114 s on 8 vCPUs (AMD EPYC).", "HSE06 band edges of the host in our DFT code (2 atoms): 4 s on 16 vCPUs (AMD EPYC).", "HSE06 relaxation, with a search for lower states, in our DFT code, 8 runs (129 atoms): 11 to 19 s each on one H200.", "DD-RSH-CAM single point, with a search for lower states, in our DFT code (128 atoms): 202 s on 8 vCPUs (AMD EPYC).", "DD-RSH-CAM relaxation, with a search for lower states, in our DFT code (128 atoms): 118 s on 8 vCPUs (AMD EPYC).", "DD-RSH-CAM band edges of the host in our DFT code (2 atoms): 6 s on 16 vCPUs (AMD EPYC).", "DD-RSH-CAM relaxation, with a search for lower states, in our DFT code, 8 runs (129 atoms): 16 to 25 s each on one H200.", "HSE06 relaxation, with a search for lower states, in our DFT code, 6 runs (129 atoms): 13 to 20 s each on one H100.", "HSE06 single point, with a search for lower states, in our DFT code (129 atoms): 12 s on one H100.", "DD-RSH-CAM relaxation, with a search for lower states, in our DFT code, 6 runs (129 atoms): 17 to 24 s each on one H100.", "DD-RSH-CAM single point, with a search for lower states, in our DFT code (129 atoms): 15 s on one H100.", "HSE06 single point of a reference in our DFT code (2 atoms): 7 s on 8 vCPUs (AMD EPYC).", "r²SCAN single point, with a search for lower states, in our DFT code, 5 runs (128 to 129 atoms): 28 to 108 s each on 8 vCPUs (AMD EPYC, AMD EPYC 9755).", "r²SCAN single point of a reference in our DFT code (2 atoms): 2 s on 8 vCPUs (AMD EPYC).", "G₀W₀ of the host in our DFT code (2 atoms): 8 s on 16 vCPUs (AMD EPYC).", "G₀W₀ of a doped supercell in our DFT code (129 atoms): 118 s on 16 vCPUs (Intel Xeon)."]}